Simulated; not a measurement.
{"formula": "RbLiPuCl5", "space_group": "C2/c", "property": "magnetic ground state among collinear orders", "method": {"name": "r²SCAN+U (U = 1 eV on Pu)", "program": "dft", "known_error": "Our tests don't give its error for the magnetic order of a compound of Np or Pu, and it can choose the wrong order, or give one to a crystal that really has none."}, "notes": ["The moments are spins alone, and a site's is that within a sphere whose radius is about 0.4 of its atom's shortest bond.", "The values with spin–orbit coupling rest on a further run, with no atom moved and the spins started along c. All the others leave it out. A small change in an actinide's spin doesn't show that the coupling matters little.", "The moments on plutonium are the spins alone, without the orbital moment, which opposes the spin and is usually as large or larger. The real moments on plutonium, and their order, may be quite different, or they may vanish. With five 5f electrons plutonium's real moment is about 1 μB at most, and with six it is zero, so a larger spin here doesn't mean a larger real moment.", "With spin–orbit coupling a gap in r²SCAN+U is usually too narrow, so it needn't be nearer the real one than the gap without."], "caution": "Some of these results are doubtful; see the notes after them.", "structure": {"cell": {"a": 8.935, "b": 12.208, "c": 10.124, "beta": 112.63}, "sites": [["Rb", "4e", 0, 0.3522, 0.25], ["Li", "4e", 0, 0.6913, 0.25], ["Pu", "4a", 0, 0, 0], ["Cl", "4e", 0, 0.0877, 0.25], ["Cl", "8f", 0.1099, 0.2008, 0.6133], ["Cl", "8f", 0.1896, 0.4291, 0.9255]], "relaxed_in": "r²SCAN+U (U = 1 eV on Pu)", "starting_structure": "a calculated one from the Alexandria database"}, "values": {"magnetic_order": "ferromagnetic", "kind_of_order_is_decided_in_this_method": false, "net_moment_μB_per_formula_unit": 5.0, "magnetisation_T": 0.23, "site_moments_μB": {"Pu": 4.72}, "with_spin_orbit": {"sizes_of_spin_moments_μB": {"Pu": 4.56}, "net_spin_moment_μB_per_formula_unit": 4.86}, "without_it_on_the_same_k_points": {"sizes_of_spin_moments_μB": {"Pu": 4.72}, "net_spin_moment_μB_per_formula_unit": 5.0}, "list_of_orders": [{"order": "parallel spins", "energy_meV_per_magnetic_atom": 0}, {"order": "spins opposed in none of the Pu–Pu pairs at 5.06 Å and all at 7.56 Å", "energy_meV_per_magnetic_atom": 0.1}, {"order": "spins opposed in none of the Pu–Pu pairs at 5.06 Å and half at 7.56 Å", "energy_meV_per_magnetic_atom": 0.1}, {"order": "spins opposed in half of the Pu–Pu pairs at 5.06 Å and none at 7.56 Å", "energy_meV_per_magnetic_atom": 1.2}, {"order": "spins opposed in all of the Pu–Pu pairs at 5.06 Å and none at 7.56 Å", "energy_meV_per_magnetic_atom": 2.3}]}, "ground_state": {"method": "r²SCAN+U", "program": "dft", "energy_above_hull_meV_per_atom": 39}, "notes_on_the_results": {"notes": ["By their coarse meshes of k-points, the list's energies can be several meV off.", "The magnetic order is undecided, since the lowest states are too close to rank with confidence. One of them has opposed spins and no net moment, and the values are for another.", "This is the lowest state found from seven collinear starts. The list's distances and energies, per Pu, are from rougher runs with fewer k-points, on the structure relaxed from parallel spins. With the full k-points, and relaxed only where that promised a gain, the best other state lies within 0.1 meV per Pu of it. In the rougher runs, an opposed order at +2.3 meV per Pu has a gap in r²SCAN+U that is 0.09 eV wider than parallel spins'. The list leaves out further states, from +1.2 up.", "The electrons with a U may settle in several states, and this is the lowest that a search found in this cell."]}}